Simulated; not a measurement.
{"formula": "Rb2MnCrS4", "space_group": "Fddd", "property": "lattice thermal conductivity", "of": {"temperature_K": 300}, "method": {"name": "the phonons' Boltzmann equation with three-phonon, four-phonon and isotope scattering but none by spins, and wave-like tunnelling between branches, on forces from r²SCAN+rVV10", "program": "The DFT code, phono3py 4.13 and FourPhonon 1.3, with our own scripts for the force constants", "known_error": "In our test of r²SCAN near 300 K on 7 crystals with such strongly damped phonons, it was typically a factor of 1.4 from the measured value, and mostly too low. None of those was a metal or a magnet, or held hydrogen."}, "notes": ["The crystal is taken as perfectly ordered, and any mixing of its elements on one kind of site, as in a solid solution, would usually lower the conductivity, and greatly if their masses differ widely.", "The conductivity is a mean over directions, for the perfect lattice as it is at 0 K, whether or not that survives to this temperature.", "The force constants were fitted to the forces in 46 randomly displaced supercells, with Born charges found by perturbation theory with PBEsol+U, on the crystal as relaxed in that, with a U of 2.8 eV on Cr and 3.9 eV on Mn.", "The strongest bonds set the cubic forces' share, which says little of a loosely held atom.", "The carriers' medians are weighted by the heat that each mode carries, and that of the free path needn't be the product of the other two. These medians follow whichever modes still carry the heat, so more scattering can raise them.", "The carriers' speed along a direction is only its part that way, and the figures that name no direction are of the mean.", "Branches are counted from the lowest at each wavevector.", "The phonons' mesh has 540 wavevectors, and a listed mode's share of the heat is that of all its equivalent wavevectors together. The modes nearest Γ also stand for the longer waves that the mesh misses, so their shares, and those of the lowest frequencies, depend on the mesh. The four-phonon rates are sampled at random, so the lifetime and share of a mode that is scattered mostly that way can be far off.", "Tunnelling between branches is in the conductivity, and is left out of the shares of the heat and of the medians.", "The heat capacity and the diffusivity too are the vibrations' alone.", "Wavevectors q are in the reciprocal axes of the conventional cell.", "The remaining notes are on the crystal's structure and ground state.", "Without a U, the gap in r²SCAN+rVV10 of a compound with moments on an open d shell can be several times too narrow.", "r²SCAN+rVV10 can choose the wrong magnetic order, or give one to a crystal that really has none."], "caution": "Some of these results are doubtful; see the notes after them.", "structure": {"origin_choice": 2, "cell": {"a": 5.649, "b": 13.296, "c": 23.068}, "sites": [["Rb", "16g", 0.125, 0.125, 0.446], ["Mn", "8a", 0.125, 0.125, 0.125], ["Cr", "8b", 0.125, 0.125, 0.625], ["S", "32h", 0.1002, 0.2795, 0.9287]], "relaxed_in": "r²SCAN+rVV10", "starting_structure": "a calculated one from the Alexandria database"}, "values": {"conductivity_W_per_m_K": 0.95, "conductivity_by_axis_W_per_m_K": {"a": 1.8, "b": 0.6, "c": 0.46}, "isotopically_pure_conductivity_W_per_m_K": 0.96, "conductivity_in_100_nm_grains_W_per_m_K": 0.84, "conductivity_by_axis_within_one_100_nm_grain_W_per_m_K": {"a": 1.7, "b": 0.48, "c": 0.36}, "frequency_below_which_heat_is_carried_in_100_nm_grains_cm-1": {"50%": 77, "90%": 182}, "percent_of_heat_by_the_lowest_three_branches_in_100_nm_grains": 30, "lattice_thermal_diffusivity_mm2_per_s": 0.68, "isochoric_heat_capacity_MJ_per_m3_K": 1.4, "heat_carriers": {"median_free_path_nm": 4.6, "median_speed_km_per_s": 1.8, "median_lifetime_ps": 2.3, "percent_of_heat_capacity_that_carries_half_the_heat": 3.5}, "heat_carriers_along_the_best_direction": {"median_speed_km_per_s": 1.9, "median_lifetime_ps": 1.6, "percent_of_heat_capacity_that_carries_half_the_heat": 3.4}, "heat_carriers_along_the_worst_direction": {"median_speed_km_per_s": 1.2, "median_lifetime_ps": 11, "percent_of_heat_capacity_that_carries_half_the_heat": 0.14}, "frequency_below_which_heat_is_carried_cm-1": {"50%": 60, "90%": 181}, "percent_of_heat_by_frequency_cm-1": {"0 to 20": 18, "20 to 40": 23, "40 to 60": 9, "60 to 80": 6, "80 to 100": 5, "100 to 120": 9, "120 to 140": 10, "140 to 160": 0, "160 to 180": 7, "180 to 200": 8, "over 200": 4}, "percent_of_heat_by_branch": {"1": 15, "2": 12, "3": 9, "4": 6, "5": 3, "6": 2, "7 to 48": 52}, "modes_that_carry_the_most_heat": [{"branch": 3, "at": "q = (0, 1/5, 0)", "equivalent_wavevectors": 2, "frequency_cm-1": 15, "speed_km_per_s": 3.0, "lifetime_ps": 52, "percent_of_heat": 3.3}, {"branch": 3, "at": "q = (0, 0, 1/3)", "equivalent_wavevectors": 2, "frequency_cm-1": 16, "speed_km_per_s": 3.2, "lifetime_ps": 27, "percent_of_heat": 1.8}, {"branch": 4, "at": "q = (1/9, 1/5, 1/3)", "equivalent_wavevectors": 8, "frequency_cm-1": 33, "speed_km_per_s": 3.2, "lifetime_ps": 5.7, "percent_of_heat": 1.5}, {"branch": 2, "at": "q = (0, 0, 1/3)", "equivalent_wavevectors": 2, "frequency_cm-1": 7, "speed_km_per_s": 1.4, "lifetime_ps": 100, "percent_of_heat": 1.4}, {"branch": 1, "at": "q = (0, 1/5, 1/3)", "equivalent_wavevectors": 4, "frequency_cm-1": 11, "speed_km_per_s": 1.6, "lifetime_ps": 41, "percent_of_heat": 1.4}, {"branch": 2, "at": "q = (1/9, 1/5, 1/3)", "equivalent_wavevectors": 8, "frequency_cm-1": 20, "speed_km_per_s": 2.0, "lifetime_ps": 12, "percent_of_heat": 1.3}, {"branch": 4, "at": "q = (1/9, 1/5, 0)", "equivalent_wavevectors": 4, "frequency_cm-1": 32, "speed_km_per_s": 3.7, "lifetime_ps": 6.2, "percent_of_heat": 1.3}, {"branch": 1, "at": "q = (0, 1/5, 0)", "equivalent_wavevectors": 2, "frequency_cm-1": 7, "speed_km_per_s": 1.5, "lifetime_ps": 72, "percent_of_heat": 1.2}], "heat_capacity_weighted_anharmonic_linewidth_percent_of_frequency": 4.2, "cubic_forces_at_classical_thermal_displacements_percent_of_harmonic": 21, "four_phonon_percent_of_heat_carrying_phonons_scattering": 17, "tunnelling_percent_of_conductivity": 14}, "ground_state": {"method": "r²SCAN+rVV10", "program": "dft", "energy_above_hull_meV_per_atom": 49, "magnetic_order": "antiferromagnetic", "kind_of_order_is_decided_in_this_method": false}, "notes_on_the_results": {"notes": ["The forces are those of the antiferromagnetic state that was calculated, at 0 K. Its spins then have less symmetry than the crystal, so the fit averages the force constants over their domains, and misses the harmonic forces by 0.5%. Heat that the spins carry is left out, and so is their scattering of phonons. That scattering would lower the lattice's part, above all where the spins are disordered. In our test at 300 K, MnF₂, MnO and MnTe, and NiO and Fe₂O₃ with a U, came out at 0.7 to 1.4 times their measured conductivities, but Cr₂O₃ at 3.4 times.", "The conductivity would be 24% higher without four-phonon scattering, and unchanged in the relaxation-time approximation.", "Our own correction for the longest sound waves, which phono3py's mesh samples poorly, gives 7% of the conductivity.", "The grains' walls are taken to scatter every phonon. The conductivity in grains includes 0.13 W/(m K) of tunnelling, which was calculated again with the walls' scattering added to the modes' widths. The values by axis within one grain include tunnelling.", "Tunnelling isn't calculated again for the mean values without four-phonon scattering and with one isotope of each element, but is held at 0.13 W/(m K).", "By the fitted force constants, the lowest optical mode at Γ is 24 cm⁻¹, with 65% of its kinetic energy on Rb and 26% on S; and the lowest mode of the waves that double the cell, at the zone-boundary point q = (0, 0, 1), is 16 cm⁻¹, with 41% of its kinetic energy on Rb, 33% on S, 13% on Mn and 13% on Cr. Under 40 cm⁻¹ the fit can be off by tens of cm⁻¹, and can hide a weak instability. A mode can be low because its atoms are heavy, so these shares needn't show which atom is held most loosely.", "At 300 K its phonons are strongly damped. Heat then also shifts their frequencies, which is left out, and can change the value by a third or more.", "A separate calculation of its harmonic spectrum, by frozen waves, found no imaginary mode at its own wavevectors.", "The remaining notes are on the crystal's structure and ground state.", "The magnetic order is undecided, since the lowest states are too close to rank with confidence."]}, "run_times": {"this_property": ["Drawing of randomly displaced supercells: 2 s on 4 vCPUs (AMD EPYC).", "r²SCAN+rVV10 single point, 50 runs (spin-polarised): from 33 s (160 atoms, 1 k-point) to 8.5 min (160 atoms, 2×2×2 k-mesh) on 16 vCPUs, summing to 2.0 h.", "PBEsol+U single point, 2 runs (32 atoms, 10 k-points, spin-polarised): 29 to 56 s each on 4 vCPUs (Intel Xeon).", "PBEsol+U single point, 2 runs (32 atoms, spin-polarised): 41 s (64 k-points) and 44 s (63 k-points) on 16 vCPUs (Intel Xeon).", "PBEsol+U search for the lowest filling of the orbitals (32 atoms, 6 k-points, spin-polarised, light settings): 4.7 min on 4 vCPUs (Intel Xeon).", "PBEsol+U relaxation (32 atoms, 24 k-points, spin-polarised, 6 steps): 38 s on 16 vCPUs (Intel Xeon).", "PBEsol+U single point with band energies, 2 runs (32 atoms, 63 k-points, spin-polarised): 74 s (bands at 20 k-points) and 87 s (bands at 76 k-points) on 16 vCPUs (Intel Xeon).", "PBEsol+U DFPT permittivity and Born charges with their ground state (32 atoms, 36 k-points, further k-points of its own for the field's response, spin-polarised): 4.3 min on 16 vCPUs (Intel Xeon).", "phono3py and FourPhonon, phonon Boltzmann transport with three-phonon scattering and randomly sampled four-phonon processes, after a fit of force constants to given forces (16 atoms, 540 three-phonon q-points): 5.3 min on 16 vCPUs (Intel Xeon).", "Together these used 36 vCPU-hours."]}}